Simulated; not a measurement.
{"step": "Si3H8* → SiH3SiH2* + SiH3*", "covered_by": "N(CH3)2*, 5 in the cell, or 4.0 a nm²", "face": "tetragonal MoSi₂(112)", "about": "Part of a network of reactions for the thermal atomic layer deposition of MoSi2 on itself. The slab was cut from the crystal at rev-vdW-DF2's lattice (a = 3.215, c = 7.867 Å), and is 8.3 Å thick, with its lowest 57% of atoms held and Si outermost. In rev-vdW-DF2 it had the lowest surface energy of 19 endings of 9 low-index faces that aren't polar, each in its smallest cell, at chemical potentials midway between those of the film's equilibria with its two neighbouring solids. In rev-vdW-DF2's tests of this slab with Cl, CO and an adatom, a finer k-mesh than the energies' moved an energy of adsorption by up to 0.02 eV (1.8%), a wider cell (where the site was the same) by 0.03 eV (2.3%), and more held layers by 0.09 eV (7.4%), where the percentages are of those energies' mean size. Its outer atoms shift off their symmetric places, in patterns that lie within 0.02 eV a cell of one another. The film is taken to be this form of the crystal, though it may grow in another, or be amorphous.", "method": "Plane-wave PAW DFT in our DFT code. rev-vdW-DF2 made the structures and vibrations, from starts that learned potentials proposed, and r²SCAN+rVV10, optB88-vdW and RPBE are single points on those structures. optB88-vdW is close kin to rev-vdW-DF2, so their agreement shows little. RPBE has no dispersion, so it binds large fragments too weakly, to the slab and to each other. A star marks what is adsorbed. Energies are electronic, with no zero-point energy unless they say so. PET-MAD ran with D3 dispersion. The slab is Mo24Si60, with its lowest 48 atoms held, in a cell of 1.24 nm² by 30 Å, with a dipole correction. Its k-mesh is 2×2 shifted for structures and 3×3 for energies, which are extrapolated from a Gaussian smearing of 0.2 eV. Each energy had a search for lower electronic states. rev-vdW-DF2's also tested for a magnet, and the other methods have spin only where it found one. In a bond or a structure the slab's atoms are marked (s) and the layer's (l), and z is from the slab's highest atom under the layer alone. Atoms count as bonded within 1.22 times the sum of their covalent radii plus 0.1 Å, and hollows of different stacking aren't told apart. Wavenumbers are with the slab held still, so by the reduced mass the stretch of a bond to one of its atoms is too low, by up to about half where that atom is much the lighter. The layer is held still too, so the stretch of a heavy atom's bond to one of its light atoms can be several times too low. The layer's copies are spectators, and whatever the equation names is added to them. Every structure has that same count, which stay whole on the slab but are arranged anew, and its energy is taken against the layer alone, as its own search arranged it, which needn't be the lowest way. What is added can squeeze the spectators into the rest of a small cell, which can cost more than on a wide face at this coverage. Only a metal atom that is added, bare or in a complex, may bond to spectators, and not if one of its ligands is their like. Any other bond to one counts as another species, and so as another step. Whether such a layer would form, or last at a process's temperature, isn't tested here. Each reactant and product is at its lowest found, in a cell of its own with the whole layer. But Si3H8* was sought by landing the free molecule, so a lower form may lie behind a barrier. A path may pass through such a form, and the values still count from the given one.", "the_layer_alone_in_rev-vdW-DF2": {"copies_by_their_bonds": {"N to 1 Si": 5}}, "search": "The learned potential PET-MAD began 18 scans and 40 guesses with the bonds half made, tried tops in 112 further arrangements of the spectators, and refined the lowest. DFT tried 1 of its lowest paths, and a lower one may exist. Moves between sites, of the spectators too, are taken to be faster than the step.", "known_errors": ["Against 15 barriers of small molecules on Ru, Rh, Ir and NiAl, derived from measurements (three are those of functionals that match molecular beams, one of them RPBE), the mean absolute error was 0.41 eV (46% of the mean size) in rev-vdW-DF2, 0.50 (55%) in r²SCAN+rVV10, 0.35 (39%) in optB88-vdW and 0.16 (18%) in RPBE. On average rev-vdW-DF2 put the 7 from the gas 0.56 eV (77%) too low, the 5 splittings on the surface 0.29 eV (31%) too low and the 3 recombinations 0.28 eV (22%) too high. In rev-vdW-DF2, 29 differences between them of over 0.2 eV (0.87 on average) were 58% off, and 86% had the right sign. So rev-vdW-DF2 missed our pass mark (0.2 eV and 25%, with differences under 50% off and 85% right in sign). RPBE met it. Trends between faces are barely tested. No measured case had a halogen, a precursor or a large ligand, or was on Mo or a silicide.", "That check is of clean faces. Among spectators only two values were checked, water's binding among O on Ru and CO's barrier to burning among O on Rh (with 0.44 of a layer, against the measured 0.5), and the mean absolute error was 0.18 eV (20% of the mean size) in rev-vdW-DF2, 0.33 (37%) in r²SCAN+rVV10, 0.18 (21%) in optB88-vdW and 0.27 (30%) in RPBE. These are too few for a pass.", "A lower arrangement may exist. A fragment that is no step's reactant has seldom had such a start.", "Of 161 random states and tops on covered faces, a search twice as long from another seed found one lower by over 0.1 eV for 29 (18%), by 1.12 eV at most, and only a higher one for 25. It found one for 1 of the 2 that had none.", "In 14 random cases with no spin in the narrower cells, VASP's r²SCAN+rVV10 gave the saddles' heights over their two ends within 0.008 eV of this program's on average (1.0% of their mean size), and 0.04 eV at worst."], "outcome": "On the lowest proposed path DFT couldn't converge this step's saddle, so the barrier is only an estimate, which may be too high or too low. The top is no stationary point: DFT relaxed it with its reacting coordinates held where PET-MAD's path was highest, and with springs on any other bond within the adsorbate that was about to part. Its distances from the slab were held too, as a first relaxation slid away from that point or was otherwise unsound. ", "top_above_the_reactants_eV": {"clean": {"rev-vdW-DF2": 0.53, "r²SCAN+rVV10": 0.5, "optB88-vdW": 0.63, "RPBE": 0.76}}, "top_above_the_free_molecule_eV": {"clean": {"rev-vdW-DF2": -0.02, "r²SCAN+rVV10": -0.03, "optB88-vdW": -0.01, "RPBE": 1.03}}, "top_above_the_products_eV": {"clean": {"rev-vdW-DF2": 1.84, "r²SCAN+rVV10": 1.97, "optB88-vdW": 1.93, "RPBE": 2.11}}, "reaction_energy_eV": {"covered": {"rev-vdW-DF2": -0.31, "r²SCAN+rVV10": -0.4, "optB88-vdW": -0.31, "RPBE": 0.76, "range": "1.16 eV, 261% of their mean size (0.09 eV without RPBE)", "signs": "differ, but only by RPBE's"}, "clean": {"rev-vdW-DF2": -1.31, "r²SCAN+rVV10": -1.47, "optB88-vdW": -1.29, "RPBE": -1.36}}, "in_rev-vdW-DF2": {"apart": {"Si3H8*": "it lies clear of the slab", "SiH3SiH2*": "Si to 1 Si", "SiH3*": "Si to 1 Si"}, "at_the_top": {"bonds_to_the_slab_Å": {"Si5–Si(s)": [2.49]}, "own_bonds_Å": {"Si1–H2": 1.49, "Si1–H3": 1.5, "Si1–H4": 1.51, "Si1–Si5": 2.36, "Si5–H6": 1.49, "Si5–H7": 1.49, "Si1–Si8": 2.9, "Si8–H9": 1.5, "Si8–H10": 1.5, "Si8–H11": 1.5}, "bader_charge_e": -0.07, "bader_charges_e": {"Si1": 1.94, "Si5": 1.27, "Si8": 1.86}, "work_function_eV": {"the_layer_alone": 3.76, "with_it": 4.3}, "wavenumbers_cm-1": "73i 58 72 96 107 138 166 171 191 333 362 399 401 472 515 548 598 651 777 837 885 904 915 925 980 2062 2082 2103 2120 2127 2147 2165 2182", "to_the_nearest_spectators_Å": ["H7–H(l) 1.88", "H9–H(l) 2.37", "Si8–H(l) 2.71"]}}, "notes": ["In RPBE the reactant lies above the free molecule at this structure, so barriers and rates from that state mean little there."], "doubts": ["Some of these results are doubtful; see the notes after them."], "notes_on_the_results": {"doubts": ["In rev-vdW-DF2 1 of 4 starts of SiH3* didn't stay as they were. The lowest of those became SiH2* + H*, 1.00 eV below the given state, which may be short-lived."]}, "run_times": ["a search for a fragment's layers with the learned potential PET-MAD (165 atoms): 3,953 s on 16 vCPUs (AMD EPYC).", "anneals by molecular dynamics, and relaxations with a learned potential, and not DFT (129 atoms): 100 s on one shared H100.", "relaxations with a learned potential, and not DFT (129 atoms): 2 s on one shared H100.", "rev-vdW-DF2 relaxation of a slab in our DFT code, 5 runs (129 atoms): 160 to 299 s each on 16 vCPUs (AMD EPYC, Intel Xeon).", "rev-vdW-DF2 single point on a slab in our DFT code, with a search for lower electronic states, 4 runs (129 to 140 atoms): 21 to 1,440 s each on 16 vCPUs (AMD EPYC, Intel Xeon).", "a search for a fragment's poses with the learned potential PET-MAD (95 atoms): 628 s on 16 vCPUs (AMD EPYC).", "a search for a step's saddles with the learned potential PET-MAD, 2 runs (95 to 140 atoms): 2,230 to 4,538 s each on 16 vCPUs (AMD EPYC, Intel Xeon).", "a search for a fragment's poses among spectators with the learned potential PET-MAD (140 atoms): 833 s on 16 vCPUs (AMD EPYC).", "rev-vdW-DF2 search for a saddle and its ends in our DFT code, with the learned potential PET-MAD choosing the steps (140 atoms): 1,292 s on 16 vCPUs (AMD EPYC).", "r²SCAN+rVV10 single point on a slab in our DFT code, with a search for lower electronic states, 2 runs (129 to 140 atoms): 169 to 206 s each on 16 vCPUs (AMD EPYC, Intel Xeon).", "optB88-vdW single point on a slab in our DFT code, with a search for lower electronic states, 2 runs (129 to 140 atoms): 60 to 72 s each on 16 vCPUs (AMD EPYC).", "RPBE single point on a slab in our DFT code, with a search for lower electronic states, 2 runs (129 to 140 atoms): 38 to 71 s each on 16 vCPUs (AMD EPYC, Intel Xeon).", "rev-vdW-DF2 relaxation of a held top in our DFT code, with the learned potential PET-MAD choosing the steps (140 atoms): 124 s on 16 vCPUs (Intel Xeon).", "rev-vdW-DF2 force constants of an adsorbate by finite differences in our DFT code, 2 runs (140 atoms): 571 to 625 s each on 16 vCPUs (AMD EPYC, Intel Xeon)."]}